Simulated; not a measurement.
{"formula": "Bi3In5S12", "space_group": "C2/m", "property": "point defect", "of": {"defect": "Pr on Bi's site", "site": ["Bi", "4i", 0.3228, 0, 0.7699]}, "method": {"name": "HSE06 supercell at one k-point, with the atoms held where r²SCAN left them after a search in PBEsol, and corrected for its size, with the 4f electrons of Pr held in the core, as many as Pr³⁺ has", "program": "VASP 6.6.1, with our DFT code for the band gap and the permittivities, and pydefect 0.10.1 for the correction", "known_error": "This sort of defect wasn't checked systematically, but donors' levels deeper than 0.1 eV were 0.3 eV from measured ones on average, and anion vacancies' 0.5 eV; any level at which the 4f shell of Pr gains or loses an electron is missing, and so is any charge that needs one."}, "notes": ["The 4f electrons of Pr are held in the core, so any band edge, level or trapping that they would bring is left out.", "An electron that might trap itself beside it wasn't sought. This Pr has no valence electron left to give once the defect's charge is 0, so at +2 the further holes are on the host's atoms. Only the nearest neighbours are listed, so longer bonds may be left out.", "The remaining notes are on the crystal's structure and ground state.", "With spin–orbit coupling a gap in r²SCAN is usually too narrow, so it needn't be nearer the real one than the gap without."], "caution": "The crystal's structure or ground state is in some doubt; see the notes after the results.", "values": {"host_band_gap_eV": 2.09, "stable_charges": [2, 0], "transition_levels": [{"charges": "+2/0", "above_valence_band_eV": 0.71, "below_conduction_band_eV": 1.38}]}, "structure": {"cell": {"a": 33.423, "b": 3.892, "c": 14.464, "beta": 90.36}, "sites": [["Bi", "4i", 0.1344, 0, 0.4855], ["Bi", "4i", 0.3228, 0, 0.7699], ["Bi", "4i", 0.447, 0, 0.2902], ["In", "2a", 0, 0, 0], ["In", "2c", 0, 0, 0.5], ["In", "4i", 0.0698, 0, 0.22], ["In", "4i", 0.2179, 0, 0.9161], ["In", "4i", 0.3264, 0, 0.2799], ["In", "4i", 0.4022, 0, 0.0059], ["S", "4i", 0.0057, 0, 0.3187], ["S", "4i", 0.0621, 0, 0.9013], ["S", "4i", 0.1144, 0, 0.6816], ["S", "4i", 0.1251, 0, 0.1028], ["S", "4i", 0.193, 0, 0.3482], ["S", "4i", 0.2217, 0, 0.7372], ["S", "4i", 0.2277, 0, 0.0902], ["S", "4i", 0.3185, 0, 0.4591], ["S", "4i", 0.3376, 0, 0.1016], ["S", "4i", 0.397, 0, 0.6897], ["S", "4i", 0.4472, 0, 0.4729], ["S", "4i", 0.4661, 0, 0.8947]], "relaxed_in": "r²SCAN", "starting_structure": "a calculated one from the Materials Project"}, "ground_state": {"method": "r²SCAN", "program": "our DFT code", "energy_above_hull_meV_per_atom": 10, "magnetic_order": "none"}, "notes_on_the_results": {"notes": ["Charges from +2 to −2 were calculated, in a supercell of 120 atoms whose images lie 11.7 Å apart. There, at one mean-value k-point, away from Γ, VASP relaxed 18 defect structures with PBEsol, and then, with r²SCAN, the best at each charge that the defect held. A relaxation stops, often at its first step in the second functional, once it is predicted to gain under 4 meV more in the first or 8 meV in the second, and that gain is counted. One that runs out of steps may have up to 50 meV left. The size correction (after Kumagai and Oba) uses a static permittivity of 28 to 62 by axis. Of three sites it is on the one that is lowest at a charge of 0, by 0.01 and 0.21 eV in PBEsol. Its other charges were started only there, and on another site its levels may differ.", "VASP then ran HSE06 on four of the defect's structures and on the perfect cell, with the atoms held. Those are the states that were stable in r²SCAN or might become so, and the hybrid hasn't tested any other charge. The valence-band top is the perfect cell's highest level, moved by r²SCAN's step from its k-point to the true top, and the gap of 2.1 eV is HSE06's by our DFT code. These values leave out spin–orbit coupling, which narrows the ground state's gap by 0.12 eV.", "As the Fermi level rises through the gap, the defect's charge goes from +2 to 0. (+2/0) lies 0.71 eV above the valence-band top and 1.38 eV below the conduction-band bottom. It takes more than one electron at once (negative U), and there the charge +1 lies 0.63 eV higher. No negative state was found to be stable in the gap.", "Counting from the valence-band top, the study from r²SCAN's energies, in the same gap, has (+2/0) at 0.61 eV.", "At a charge of 0, it has 8 S at 2.87 to 3.27 Å, where Bi had 6 S at 2.64 to 3.41 Å, and lies 0.4 Å off the site. At a charge of +2, it has 8 S at 2.82 to 3.20 Å, where Bi had 5 S at 2.64 to 3.19 Å, and lies 0.6 Å off the site, and 2 S atoms have moved 0.7 to 0.8 Å off their sites, and two S have formed a bond of 2.10 Å.", "The remaining notes are on the crystal's structure and ground state.", "The ground state's band edges weren't searched for again with spin–orbit coupling, so its gap with that may be too wide.", "Spin–orbit coupling narrows the gap in r²SCAN little, if at all. In our tests on such compounds of Pb, Bi or Po, that gap was typically 20 to 30% narrower than HSE06's, which may itself be too wide."]}, "run_times": {"this_property": ["Our DFT code, r²SCAN single point (40 atoms, 20 k-points): 7 s on 16 vCPUs (AMD EPYC).", "Our DFT code, HSE06 single point with band energies (40 atoms, 10 k-points, bands at 4 k-points): 4.7 min on 32 vCPUs (AMD EPYC).", "Our DFT code, r²SCAN single point with band energies (40 atoms, 40 k-points, bands at 4 k-points): 12 s on 16 vCPUs (AMD EPYC).", "Our DFT code, r²SCAN DFPT Γ-point phonons, permittivity and Born charges with their ground state (40 atoms, 40 k-points, further k-points of its own for the field's response): 10 min on 16 vCPUs (AMD EPYC).", "Our DFT code, r²SCAN DFPT Γ-point phonons with their ground state (40 atoms, 96 k-points): 39 min on 16 vCPUs (AMD EPYC).", "pydefect, finite-size charge corrections, 23 runs: 2 to 10 s each on 4 vCPUs, summing to 83 s.", "Its runs, timed or not, include those on the perfect crystal, and the semilocal search for the defect's structures."]}}